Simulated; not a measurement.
{"formula": "YZrFe6B4", "space_group": "Pmmm", "property": "magnetocrystalline anisotropy and orbital moments", "method": {"name": "r²SCAN with spin–orbit coupling, in the projected form, by second variation, summed by tetrahedra, without the spins' canting", "program": "dft", "known_error": "On 20 ferromagnetic metals in our tests, given their measured structures and orders, it had the measured easy direction for 16 and the anisotropy constant within a factor of two for 10, but another order can reverse its sign. r²SCAN has no unique form for spins that can tilt. On 60 random magnets with small cells, in the DFT code but with smearing, older PAW data and coarser k-meshes, the spin–orbit part in its multicollinear form, which we trust less, differed from the projected form's by a median of 21%, and had the other sign for 6."}, "notes": ["These values belong to the calculated collinear order, which may well not be the real one, and another order would have others.", "The anisotropy field is 2K/M, the magnetic hardness is √(K/μ₀M²), and the bound on the energy product is for a coercivity as large as that field.", "The anisotropy is for 0 K, and includes the dipolar energy. We haven't tested the orbital moments against measurements.", "An element's sites are numbered as they come in the structure.", "The remaining notes are on the crystal's structure and ground state.", "r²SCAN puts the magnetic metals Cr, Fe and Co too low in energy beside many of their compounds, so one that has been made can seem unstable, most of all where that element is among its competing phases.", "r²SCAN can give a metal moments that are too large, or that the real one lacks, and can choose the wrong order."], "values": {"anisotropy_constant_MJ_per_m3": 0.55, "anisotropy_energy_meV_per_magnetic_atom": 0.076, "easy_axis": "a", "hard_axis": "c", "direction_is_clear_of_the_k_point_error": true, "anisotropy_field_T": 1.7, "magnetic_hardness_parameter": 1.01, "bound_on_the_energy_product_kJ_per_m3": 134, "spin_magnetisation_T": 0.82, "orbital_moments_μB": {"spins along a": {"Y": -0.005, "Zr": -0.012, "Fe1": 0.05, "Fe2": 0.056, "Fe3": 0.054, "B1": 0.0, "B2": 0.0}, "spins along b": {"Y": -0.014, "Zr": -0.023, "Fe1": 0.053, "Fe2": 0.054, "Fe3": 0.059, "B1": -0.003, "B2": -0.004}}}, "structure": {"cell": {"a": 3.241, "b": 4.872, "c": 8.416}, "sites": [["Y", "1a", 0, 0, 0], ["Zr", "1g", 0, 0.5, 0.5], ["Fe", "1d", 0.5, 0, 0.5], ["Fe", "1f", 0.5, 0.5, 0], ["Fe", "4v", 0.5, 0.2522, 0.2555], ["B", "2q", 0, 0, 0.3397], ["B", "2r", 0, 0.5, 0.1719]], "relaxed_in": "r²SCAN", "starting_structure": "a calculated one, made by putting other elements into a structure from the Materials Project or the Crystallography Open Database and relaxing it with the learned potential PET-OMat"}, "ground_state": {"method": "r²SCAN", "program": "dft", "energy_above_hull_meV_per_atom": 170, "magnetic_order": "ferromagnetic"}, "notes_on_the_results": {"notes": ["Spin–orbit coupling is added to the collinear state by second variation. In r²SCAN the spin moments within atomic spheres are Y −0.25, Zr −0.37, Fe1 1.68, Fe2 2.01, Fe3 1.88, B1 −0.13, B2 −0.15 μB. The magnetic atoms are taken to be those of Fe1, Fe2 and Fe3.", "The easiest direction is a. Spins along b cost 0.076 meV per magnetic atom more, and along c, the hardest, 0.098. The barrier between the first two is K = 0.55 MJ/m³, to within about 0.04 from the k-points and how they are summed.", "In meV per magnetic atom, the energy along b less that along a is made of +0.089 from spin–orbit coupling in second variation with smearing, +0.006 from removing the smearing and −0.020 from the dipolar fields between the atoms (without a sample's shape). Half the change in each element's spin–orbit energy is Y −0.010, Zr +0.002, Fe +0.097, B +0.000. That splits what two elements cause together equally between them, and would add up to the first part if second order were exact.", "Orbital moments are means over a site's atoms, projected on orthogonalised (Löwdin) atomic orbitals, in second variation, and positive where parallel to the atom's spin.", "The dipolar part is summed over the spin density of the run without spin–orbit coupling. It leaves out each atom's field on itself, taking an atom to be all the points that lie nearest to it. With touching spheres as the atoms, it would be −0.017 meV per magnetic atom, in place of −0.020.", "In its projected form, r²SCAN sees the spin density only along the direction that is being tested, so a tilt of the spins away from that direction has no exchange field. Symmetry lets the spins cant when they lie along some of these directions. The projected form leaves out the energy of that canting, which can exceed the whole anisotropy, and reverse its sign.", "The finest k-mesh has 3,072 points. The directions' energies are summed on it by tetrahedra, which have no smearing but converge more slowly with the k-mesh. The density, the spin and orbital moments and the elements' shares have a Gaussian smearing of 0.1 eV. The PAW data and the cutoff, of 561 eV, are the defaults of the DFT code."]}, "run_times": {"this_property": ["r²SCAN single point (12 atoms, 384 k-points, spin-polarised): 47 s on 4 vCPUs (Intel Xeon).", "NumPy and SciPy, dipolar sum over the spin density: 7 s on 4 vCPUs (Intel Xeon).", "r²SCAN single point with force-theorem magnetic anisotropy, continued from the converged state (12 atoms, 384 k-points, 3,072-point k-mesh for the non-self-consistent bands, spin-polarised): 4.7 min on 4 vCPUs (Intel Xeon).", "Together these used 22 vCPU-minutes."]}}